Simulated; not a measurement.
{"title": "The residual resistivity of CoSi2 (fluorite) with C on sites of Si, 2.9 for each 100 of all its sites, which is 4% of its Si sites", "composition, at.%": {"Co": 33.3, "Si": 63.8, "C": 2.9}, "the perfect crystal": "CoSi2 (fluorite), Fm-3m (225)", "series": ["The residual resistivity of CoSi2 (fluorite) with C on sites of Si", "The residual resistivity of CoSi2 (fluorite) with defects, about 3 for each 100 of all the crystal's sites", "The residual resistivity of silicides with C on sites of Si, about 3 for each 100 of all the crystal's sites"], "method": "The Kubo–Greenwood formula, summed by our own script on the levels and velocities of plane-wave PAW DFT in VASP 6.6.1, in r²SCAN, PBEsol and LDA, all on structures that PBEsol relaxed at 520 eV on 2×2×2 k-points. Each method has one self-consistent run on each cell, on 8 other inequivalent k-points, at 400 eV, with a Gaussian smearing of 0.1 eV and the PBE PAW datasets C, Si and Co. These cells have no spin, since PBEsol, begun with parallel moments, had kept none over 0.15 μB by the end of its relaxation, though its iterations can lose weak ones. A periodic cell conducts perfectly by itself, so each one's conductivity, as a mean over directions, was summed with an added scattering rate η of 0.1 to 0.5 eV (a Lorentzian's half width), and fitted to 1/(ρ + aη) + cη. The result is the cells' mean ρ, and the extrapolation is our own. The atoms are at rest, so it leaves out phonons, as well as grain boundaries, surfaces, spin–orbit coupling and localisation beyond the cell.", "structures found by": "Three supercells of different shapes each had 69 Co and 138 Si sites. In each, 6 random Si atoms were replaced by C. Each cell was shaken and relaxed on the learned potential PET-MAD, and PBEsol then relaxed its atoms and its cell. The disorder is frozen in, and wasn't annealed. We didn't calculate whether the crystal would hold so much, or would hold it in this form, so a real film may instead have other defects, clusters or a second phase.", "our tests": "We compared about 680 of our results with about 3 defects for each 100 sites, in PBEsol, with the dilute limit by another method and program, which they needn't match exactly. In hosts with ample carriers, about 530 defects with no spin gave a median of 0.99 times that limit, with four fifths between 0.78 and 1.22 times, and all between 0.3 and 2.5. Another 70 weak scatterers, whose limit is under 5 µΩ·cm, gave 0.8 to 2.3 times, and 34 that were run with spin 0.2 to 1.9. In semimetals and other hosts with few carriers, 46 gave 0.1 to 3.3 times. That leaves out the cases that we call unresolved and ten whose guests lay in another place, and no larger amount was compared. The functionals share these errors, so their spread is no bound on them.", "lab check": "This method narrowly passed its lab check on crystals. r²SCAN (or PBEsol, for three with moments) was off by a factor of 1.32 on average, where our limit for passing is 1.35, against the measured residual resistivities of 21 crystals with 2 to 26% of vacancies or solutes. It gave 0.6 to 1.3 times the measured value, but 3.5 times for one nitride whose perfect crystal is unstable. It put in the right order all ten pairs that differ only in amount, and whose measured values differ by over 20%. None had interstitials or exchanged atoms, and none was of NiAl, TiN, Ru, Mo, Rh or Ir.", "doubts": ["Some of these results are doubtful; see the notes after them."], "results": {"r²SCAN": {"the residual resistivity, in µΩ·cm": 81.4, "the same from each cell alone, µΩ·cm": [75.4, 82.7, 86.2], "the same from η of 0.2 to 0.6 eV, µΩ·cm": 84.7, "the same for the perfect crystal, which should give zero, µΩ·cm": 0.3, "states at the Fermi level, per eV and atom": 0.3, "the perfect crystal's states there": 0.31}, "PBEsol": {"the residual resistivity, in µΩ·cm": 77.7, "the same from each cell alone, µΩ·cm": [70.2, 81.1, 81.9], "the same from η of 0.2 to 0.6 eV, µΩ·cm": 80.7, "the same for the perfect crystal, which should give zero, µΩ·cm": 0.4, "states at the Fermi level, per eV and atom": 0.32, "the perfect crystal's states there": 0.34}, "LDA": {"the residual resistivity, in µΩ·cm": 76.8, "the same from each cell alone, µΩ·cm": [69.4, 80.0, 81.1], "the same from η of 0.2 to 0.6 eV, µΩ·cm": 79.9, "the same for the perfect crystal, which should give zero, µΩ·cm": 0.4, "states at the Fermi level, per eV and atom": 0.32, "the perfect crystal's states there": 0.34}}, "the methods' range, as % of their mean": 6, "the resistivity over the number of defects for each 100 of all the sites, µΩ·cm": {"r²SCAN": 28, "PBEsol": 27, "LDA": 26}, "each element's rough share of the states at the Fermi level within the atoms' spheres, in r²SCAN, %": {"Co": 79, "Si": 20, "C": 1}, "the relaxed cells, in PBEsol": {"density, g/cm³": 5.12, "the perfect crystal's density, g/cm³": 5.09, "swelling over the perfect crystal with as many sites, % by volume (unsure by 0.5 points or more)": -1.7, "the largest principal strain of any cell against the perfect crystal, at equal volumes, % (unsure by up to 2 points)": 1.1, "rms move of the atoms from their sites, Å": 0.21, "shortest and typical distance from an atom of the first element to the nearest of the second, Å": {"C–C": [2.8, 4.01], "C–Co": [1.86, 1.9], "C–Si": [2.13, 2.25], "Co–Co": [2.52, 3.63], "Co–Si": [2.21, 2.26], "Si–Si": [2.44, 2.57]}}, "the first cell": {"vectors, Å": [[5.251, -7.972, 7.918], [-10.509, -7.909, -2.571], [7.988, -7.944, -10.604]], "atoms, Å": [["C", 1.52, -14.22, -8.87], ["C", 8.95, -12.25, -1.09], ["C", 1.24, -12.14, 1.65], ["C", 0.94, -12.22, -1.13], ["C", -0.96, -12.22, 3.73], ["C", -3.58, -6.81, 1.01], ["Si", 4.01, -11.91, -6.65], ["Si", 3.98, -11.74, -9.29], ["Si", 6.56, -9.27, -6.62], ["Si", 6.62, -9.21, -9.33], ["Si", -1.39, -14.55, -9.24], ["Si", 1.45, -17.09, -6.67], ["Si", 3.99, -14.54, -3.94], ["Si", 4.01, -14.53, -6.54], ["Si", 6.69, -11.93, -3.91], ["Si", 6.57, -11.91, -6.7], ["Si", -1.24, -17.21, -6.57], ["Si", -1.15, -17.08, -9.28], ["Si", 1.45, -14.55, -6.7], ["Si", 4.03, -17.18, -3.93], ["Si", 6.58, -14.6, -1.34], ["Si", 6.61, -14.52, -4.0], ["Si", 9.28, -11.86, -4.21], ["Si", 1.36, -17.21, -3.98], ["Si", 6.59, -17.16, -1.3], ["Si", 3.94, -6.69, -6.55], ["Si", 9.19, -14.55, -1.33], ["Si", 1.29, -19.9, -1.43], ["Si", 1.54, -19.8, -4.02], ["Si", 3.99, -17.24, -1.34], ["Si", -1.25, -11.9, -9.25], ["Si", 1.31, -9.23, -6.61], ["Si", -1.27, -14.53, -6.61], ["Si", 1.34, -11.92, -4.11], ["Si", 1.34, -11.9, -6.65], ["Si", 3.97, -9.33, -3.94], ["Si", 4.0, -9.26, -6.59], ["Si", -3.93, -14.58, -6.56], ["Si", -3.89, -14.52, -9.23], ["Si", -1.29, -11.94, -6.67], ["Si", 1.38, -14.53, -3.97], ["Si", 4.05, -11.94, -1.24], ["Si", 3.91, -11.91, -3.89], ["Si", 6.71, -9.35, -1.34], ["Si", 6.7, -9.35, -3.94], ["Si", -1.2, -14.47, -3.94], ["Si", 1.29, -17.31, -1.43], ["Si", 3.9, -14.48, 1.31], ["Si", 3.92, -14.51, -1.29], ["Si", 6.6, -11.96, 1.35], ["Si", 6.69, -11.97, -1.27], ["Si", -1.27, -17.29, -1.39], ["Si", -1.21, -17.02, -3.99], ["Si", 1.37, -14.53, -1.27], ["Si", 1.33, -6.66, -6.5], ["Si", -6.52, -11.88, -6.54], ["Si", 9.21, -11.99, 1.27], ["Si", -3.9, -9.28, -6.6], ["Si", -3.91, -11.9, -6.57], ["Si", -1.27, -9.25, -3.98], ["Si", -1.31, -9.29, -6.63], ["Si", 1.33, -6.61, -3.93], ["Si", -1.27, -11.91, -3.96], ["Si", 1.35, -9.23, -1.25], ["Si", 1.34, -9.39, -3.87], ["Si", 4.02, -6.63, -1.34], ["Si", 4.0, -6.63, -3.94], ["Si", -3.87, -11.89, -3.91], ["Si", -1.25, -14.53, -1.31], ["Si", 3.97, -9.29, 1.31], ["Si", 3.92, -9.36, -1.32], ["Si", -3.89, -14.55, -1.26], ["Si", -3.9, -14.55, -3.93], ["Si", -1.16, -11.91, -1.19], ["Si", 1.36, -14.61, 1.26], ["Si", 3.89, -11.92, 3.95], ["Si", 4.05, -11.92, 1.33], ["Si", 6.61, -9.28, 3.94], ["Si", 6.64, -9.24, 1.3], ["Si", -1.25, -14.65, 1.32], ["Si", 1.36, -3.95, -3.94], ["Si", -6.51, -9.23, -3.89], ["Si", -1.26, -17.21, 1.37], ["Si", -3.88, -6.67, -3.94], ["Si", -3.86, -9.26, -3.89], ["Si", -1.27, -6.64, -1.31], ["Si", -1.27, -6.63, -3.9], ["Si", 1.34, -3.91, -1.31], ["Si", -3.88, -11.91, -1.25], ["Si", -1.15, -9.46, 1.4], ["Si", -1.17, -9.34, -1.23], ["Si", 1.34, -6.56, 1.31], ["Si", 1.35, -6.56, -1.3], ["Si", -6.51, -11.85, -1.24], ["Si", -6.53, -11.84, -3.85], ["Si", -3.88, -9.29, -1.3], ["Si", -1.18, -11.99, 1.4], ["Si", 1.26, -9.35, 3.95], ["Si", 1.36, -9.09, 1.35], ["Si", 3.93, -6.64, 3.96], ["Si", 3.99, -6.6, 1.32], ["Si", -3.86, -11.95, 1.45], ["Si", -1.22, -14.56, 3.96], ["Si", -3.99, -4.0, -1.31], ["Si", 1.3, -12.0, 3.94], ["Si", 3.96, -9.22, 6.61], ["Si", 3.88, -9.3, 3.91], ["Si", -3.83, -14.47, 4.03], ["Si", -3.93, -14.55, 1.4], ["Si", -9.2, -9.19, -3.9], ["Si", -6.47, -6.46, -1.39], ["Si", -6.52, -9.16, -1.15], ["Si", -3.81, -6.69, -1.15], ["Si", 6.58, -11.89, -9.32], ["Si", -1.3, -3.92, -1.32], ["Si", -9.23, -9.18, -1.25], ["Si", -3.75, -9.37, 1.48], ["Si", 6.58, -14.49, -6.71], ["Si", -1.31, -6.59, 1.31], ["Si", 9.29, -11.87, -6.71], ["Si", 1.31, -3.93, 1.31], ["Si", 1.53, -17.15, -9.21], ["Si", 3.95, -19.84, -6.59], ["Si", 6.62, -17.22, -4.02], ["Si", -1.29, -9.11, 4.03], ["Si", 9.24, -14.5, -3.98], ["Si", 1.31, -6.58, 3.95], ["Si", 1.32, -19.82, -6.59], ["Si", -6.54, -11.9, 1.38], ["Si", 4.08, -17.15, -6.7], ["Si", 6.78, -19.92, -3.73], ["Si", 3.98, -9.2, -9.28], ["Si", 9.17, -17.24, -4.07], ["Si", 11.78, -14.5, -1.39], ["Si", 11.85, -14.54, -3.97], ["Si", 4.1, -19.81, -4.05], ["Si", -1.02, -14.44, -11.86], ["Si", 1.4, -11.93, -9.2], ["Co", 0.57, -15.35, -10.18], ["Co", 2.86, -13.6, -10.13], ["Co", 5.27, -10.54, -10.67], ["Co", 0.15, -18.42, -7.98], ["Co", 2.96, -15.41, -8.38], ["Co", 4.99, -13.44, -8.25], ["Co", 7.92, -10.54, -7.98], ["Co", 2.73, -18.42, -5.37], ["Co", 5.31, -15.84, -5.31], ["Co", 7.92, -13.19, -5.39], ["Co", 5.38, -18.57, -2.64], ["Co", 7.92, -15.88, -2.71], ["Co", 10.26, -12.85, -2.43], ["Co", -2.51, -13.19, -10.65], ["Co", -2.59, -15.91, -7.89], ["Co", 0.1, -13.34, -8.04], ["Co", 2.67, -10.54, -7.92], ["Co", 5.29, -7.91, -7.97], ["Co", 0.12, -15.82, -5.34], ["Co", 2.68, -13.21, -5.33], ["Co", 5.31, -10.65, -5.23], ["Co", -0.24, -18.83, -3.04], ["Co", 2.64, -15.87, -2.62], ["Co", 5.29, -13.2, -2.61], ["Co", 8.35, -10.92, -2.39], ["Co", 5.21, -15.84, 0.01], ["Co", 7.87, -13.35, 0.06], ["Co", -5.21, -13.21, -7.91], ["Co", -2.64, -10.61, -8.0], ["Co", -2.59, -13.24, -5.27], ["Co", 0.02, -10.61, -5.34], ["Co", 2.65, -8.03, -5.18], ["Co", -2.52, -15.83, -2.64], ["Co", 0.19, -13.1, -2.58], ["Co", 2.15, -11.15, -2.13], ["Co", 5.31, -8.08, -2.64], ["Co", 0.06, -15.96, -0.08], ["Co", 2.31, -12.81, 0.06], ["Co", 5.35, -10.6, -0.01], ["Co", 5.25, -13.25, 2.68], ["Co", 7.94, -10.61, 2.6], ["Co", -5.19, -10.56, -5.21], ["Co", -2.58, -7.92, -5.3], ["Co", -5.2, -13.19, -2.58], ["Co", -2.48, -10.6, -2.55], ["Co", 0.06, -7.99, -2.59], ["Co", 2.68, -5.27, -2.62], ["Co", -2.54, -13.21, 0.08], ["Co", 0.53, -10.95, 0.25], ["Co", 2.68, -7.92, -0.02], ["Co", -2.58, -15.87, 2.72], ["Co", 0.12, -13.33, 2.6], ["Co", 2.41, -10.77, 2.39], ["Co", 5.26, -7.97, 2.63], ["Co", 5.22, -10.58, 5.24], ["Co", -7.86, -10.45, -2.5], ["Co", -5.2, -7.89, -2.53], ["Co", -2.66, -5.29, -2.57], ["Co", -5.14, -10.56, 0.15], ["Co", -2.48, -8.12, 0.12], ["Co", -0.02, -5.26, 0.01], ["Co", -5.29, -13.22, 2.76], ["Co", -2.26, -10.89, 3.05], ["Co", -0.02, -7.9, 2.65], ["Co", 2.65, -5.26, 2.63], ["Co", -2.24, -12.81, 5.04], ["Co", -0.34, -10.89, 5.07], ["Co", 2.55, -7.97, 5.29], ["Co", 2.78, -23.67, -5.21]]}, "notes_on_the_results": {"doubts": ["In the relaxation up to 7 of a cell's atoms on sites moved by over 0.6 Å, so many of its defects may have changed their form, and the name says only how they began."]}, "run_times": ["relaxations with the learned potential PET-MAD, and not DFT, 4 runs (207 atoms): 48 to 94 s each on 4 vCPUs (AMD EPYC).", "PBEsol test for moments, in VASP, 4 runs (207 atoms): 1,168 to 2,614 s each on 32 vCPUs (AMD EPYC).", "PBEsol relaxation, in VASP, 6 runs (207 atoms): 954 to 6,381 s each on 32 vCPUs (AMD EPYC, Intel Xeon).", "r²SCAN single point with optical matrix elements, in VASP, 6 runs (207 atoms): 1,421 to 3,826 s each on 32 vCPUs (AMD EPYC, Intel Xeon).", "PBEsol single point with optical matrix elements, in VASP, 6 runs (207 atoms): 939 to 3,505 s each on 32 vCPUs (AMD EPYC, Intel Xeon).", "LDA single point with optical matrix elements, in VASP, 6 runs (207 atoms): 1,078 to 2,277 s each on 32 vCPUs (AMD EPYC, Intel Xeon)."]}